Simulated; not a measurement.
{"formula": "CuInCrTe3", "space_group": "P2_1/m", "property": "orbital make-up of the electronic states", "method": {"name": "r²SCAN+rVV10, with Löwdin's projections of the states", "program": "our DFT code", "known_error": "In our tests on 61 crystals, our DFT code and VASP agreed within 0.05 eV on a centre and 1 point on a share nine times in ten, but another choice of orbitals often changes a share by 10 to 60% of itself, and typically moves a centre by 0.1 eV, or by 0.3 for an early metal's d and 0.7 for a metal's p."}, "notes": ["Our DFT code projects the states on free atoms' orbitals, made orthogonal by Löwdin's method, and our own script averages over energy, so counts and shares are approximate.", "A shell's centre is the mean energy of the middle 80% of its filled states, over all its element's atoms, and its marks are the means around their 10% and 90% points. Its count includes its share of the bonds, so a formally empty shell has one too.", "Energies are from the Fermi level, and states are counted down to −12 eV, or −17 for In 5s, In 5p, Cr 3d, Te 5s and Te 5p. A shell may have gaps between its marks, so its centre is a mean and needn't be a level. Weight in a distant band can pull a mark far out, and the centre too.", "Densities of states are of both spins, and are converged to about 5%, except beside narrow peaks and in dips. Those at the Fermi level are averaged over about 0.1 eV, so beside a steep edge they take in its tail.", "The rest of the states lies in shells that aren't named, such as most elements' outer s, or in no orbital, as between the atoms. Most metals' empty p shells aren't projected on, so their neighbours' counts and shares take in part of that weight.", "These states are calculated without spin–orbit coupling, which would split In 5p and Te 5p.", "The remaining notes are on the crystal's structure and ground state.", "r²SCAN+rVV10 can give a metal moments that are too large, or that the real one lacks, and can choose the wrong order."], "caution": "The crystal's structure or ground state is in some doubt; see the notes after the results.", "values": {"filled_shells": {"Cu 3d": {"electrons_per_atom": 9.8, "centre_eV": -2.66, "lower_mark_eV": -3.9, "upper_mark_eV": -1.4}, "In 5s": {"electrons_per_atom": 1.7, "centre_eV": -3.95, "lower_mark_eV": -7.0, "upper_mark_eV": -0.7}, "In 5p": {"electrons_per_atom": 1.4, "centre_eV": null, "lower_mark_eV": null, "upper_mark_eV": -1.3}, "Cr 3d": {"electrons_per_atom": 4.9, "centre_eV": -2.19, "lower_mark_eV": -4.2, "upper_mark_eV": -1.1}, "Te 5s": {"electrons_per_atom": 1.8, "centre_eV": -11.4, "lower_mark_eV": -12.2, "upper_mark_eV": -7.8}, "Te 5p": {"electrons_per_atom": 4.4, "centre_eV": -2.96, "lower_mark_eV": -5.4, "upper_mark_eV": -0.7}}, "states_at_the_fermi_level_per_eV_per_atom": 0.33, "mean_states_per_eV_per_atom_in_ranges_from_the_fermi_level": {"−1.5 to 0 eV": 0.66, "−0.3 to 0 eV": 0.37, "0 to 0.3 eV": 0.3, "0 to 1.5 eV": 0.31}, "shares_at_the_fermi_level_percent": {"Te 5p": 60, "Cr 3d": 12, "Cu 3d": 11, "In 5s": 9, "In 5p": 3, "Te 5s": 1, "the rest": 4}, "states_at_the_fermi_level_per_eV_per_atom_of_its_element": {"Cu 3d": 0.21, "In 5s": 0.18, "In 5p": 0.06, "Cr 3d": 0.24, "Te 5s": 0.008, "Te 5p": 0.4}}, "structure": {"cell": {"a": 8.3, "b": 4.013, "c": 9.525, "beta": 106.71}, "sites": [["Cu", "2e", 0.0732, 0.25, 0.0781], ["In", "2e", 0.2057, 0.25, 0.7507], ["Cr", "2e", 0.6781, 0.25, 0.6586], ["Te", "2e", 0.1009, 0.25, 0.3609], ["Te", "2e", 0.5542, 0.25, 0.359], ["Te", "2e", 0.7454, 0.25, 0.9621]], "relaxed_in": "r²SCAN+rVV10", "starting_structure": "a calculated one from the Alexandria database"}, "ground_state": {"method": "r²SCAN+rVV10", "program": "our DFT code", "energy_above_hull_meV_per_atom": 93, "magnetic_order": "antiferromagnetic"}, "notes_on_the_results": {"notes": ["Part of In 5p lies far down, among the s bands, which pull its lower mark down to −11.7 eV, and can pull its centre too, which comes out at −5.09 eV, so neither is given as a value.", "Within 1.5 eV of the Fermi level the density of states, per eV and atom and averaged over about 0.1 eV, is highest (0.95) at the lower end of that range. Within 1.5 eV of the Fermi level it is lowest (0.14) at +0.65 eV.", "The remaining notes are on the crystal's structure and ground state.", "The crystal's relaxation moved far from the starting structure."]}, "run_times": {"this_property": ["Our DFT code, r²SCAN+rVV10 single point with density of states (24 atoms, 108 k-points, 560-point k-mesh for the density of states, spin-polarised): 2.9 min on 16 vCPUs (AMD EPYC)."]}}